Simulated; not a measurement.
{"formula": "B4C", "space_group": "R-3m", "property": "the electronic and static permittivities, Born charges and optical vibrations at Γ", "method": {"name": "the dielectric response, starting from the crystal as relaxed in r²SCAN+D3", "program": "our DFT code", "run_in": "r²SCAN+D3", "as_run": ["Our DFT code calculated the response to a field and the vibrations at Γ by perturbation theory in r²SCAN+D3, for the relaxed crystal."], "by_quantity": ["birefringence: r²SCAN+D3, of the electrons alone, at long wavelengths; in size", "refractive index: r²SCAN+D3, of the electrons alone, at long wavelengths"], "in_general": "Perturbation theory gives the electronic permittivity and, except in most magnets, the Born charges. Where it can't take the ground state's functional, another stands in. Harmonic vibrations give the ions' part. Against measurements, r²SCAN's electronic permittivity was typically 5% off (HSE06's 2%), at worst 31% high or 66% low, and the top frequency 3%. Across 120 crystals, r²SCAN's static permittivity was typically 4% off below 20, and 21% above. Our DFT code gives the electrons' response and force constants. A repeat uses VASP. Our own scripts take slopes where runs give only forces or Berry phases, impose symmetry and sum rules, find the modes, and apply Gonze and Lee's formulas.", "caveats": ["This is the ideal B₁₂(CCC) structure that was first published. Real boron carbide has mostly B₁₁C icosahedra and C–B–C chains, and a model of that is calculated apart."]}, "notes": ["Our DFT code calculated the response to a field and the vibrations at Γ by perturbation theory in r²SCAN+D3, for the relaxed crystal."], "values": {"electronic_permittivity": 7.84, "static_permittivity": 8.7, "refractive_index": 2.8, "birefringence": 0.28, "lowest_optical_vibration_at_Γ_in_cm⁻¹": 439, "highest_vibration_at_Γ_without_the_longitudinal_shift_in_cm⁻¹": 1734, "highest_vibration_at_Γ_with_the_longitudinal_shift_in_cm⁻¹": 1790}, "structure": {"cell": {"a": 5.617, "c": 12.041}, "sites": [["B", "18h", 0.1079, 0.8921, 0.3861], ["B", "18h", 0.1659, 0.8341, 0.1405], ["C", "3a", 0, 0, 0], ["C", "6c", 0, 0, 0.11]], "relaxed_in": "r²SCAN+D3", "starting_structure": "a calculated one from the Materials Project"}, "notes_on_the_results": {"notes": ["Electronic permittivity ε∞, with the ions held: 7.31 in the plane of a and b and 8.90 along c, with a mean of 7.84. Well below the gap and above the vibrations, the mean gives a refractive index of 2.800, and the birefringence is 0.280, with the higher index for a field along c.", "Born charges in e, as means over directions: B1 −0.07 (principal values −0.28, −0.20 and +0.26), B2 +0.29 (principal values −0.35, −0.10 and +1.30), C1 +2.90 (principal values +1.24, +1.24 and +6.23), C2 −2.09 (principal values −2.74, −1.76 and −1.76).", "Static permittivity, with the ions free and the cell held: 7.89 in the plane of a and b and 10.4 along c, with a mean of 8.73. Of the 0.89 that the ions add to the mean, 0.23 comes from the vibration at 863 cm⁻¹ (kinetic energy 96% B), 0.19 from that at 1734 cm⁻¹ (98% C) and 0.18 from that at 1006 cm⁻¹ (87% B and 13% C). The polar vibrations' mean frequency, weighted by what each adds and taken over inverse squares, is 812 cm⁻¹.", "Optical vibrations at Γ, without the longitudinal shift, run from 439 to 1734 cm⁻¹, and number 42. The lowest one's kinetic energy is 71% C and 29% B, and the highest one's 98% C. With the field that a long polar wave brings, the highest frequency in any direction is 1790 cm⁻¹."]}, "run_times": {"this_calculation": ["Our DFT code, r²SCAN+D3 DFPT Γ-point phonons, permittivity and Born charges with their ground state (15 atoms, 175 k-points, 288-point k-mesh for the field's response in a reduced basis): 4.0 min on 16 vCPUs (Intel Xeon)."]}}